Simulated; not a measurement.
{"formula": "Na4Sr3As4", "space_group": "Immm", "property": "band gap", "method": {"name": "HSE06, without phonons or spin–orbit coupling, but for the values that name the coupling", "program": "dft", "known_error": "In our tests on 27 semiconductors to which it gave under 1 eV, HSE06 missed the measured gap by 0.2 eV on average."}, "notes": ["HSE06's band edges were sought on its k-mesh, at points where the ground state's bands lie at or near their edges, and where its own levels pointed to a narrower gap. So a place that symmetry doesn't fix is usually taken from those bands, and is only rough.", "The change that spin–orbit coupling makes to the gap is from HSE06 made self-consistent with it.", "Coordinates of k are in the reciprocal axes of the conventional cell."], "structure": {"cell": {"a": 4.748, "b": 7.586, "c": 15.565}, "sites": [["Na", "8l", 0, 0.2997, 0.3242], ["Sr", "2a", 0, 0, 0], ["Sr", "4j", 0.5, 0, 0.3756], ["As", "4h", 0, 0.167, 0.5], ["As", "4i", 0, 0, 0.2085]], "relaxed_in": "r²SCAN+rVV10", "starting_structure": "a calculated one from the Alexandria database"}, "values": {"band_gap_eV": 0.41, "gap_type": "indirect", "valence_top_at": "zone-boundary point k = (0, 0, 1)", "conduction_bottom_at": "near k = (0, 0.48, 0)", "least_direct_gap_eV": 0.69, "least_direct_gap_at": "near k = (0, 0.47, 0)", "band_gap_with_spin_orbit_eV": 0.4, "least_direct_gap_with_spin_orbit_eV": 0.61}, "ground_state": {"method": "r²SCAN+rVV10", "program": "dft", "energy_above_hull_meV_per_atom": 61, "band_gap_eV": 0.11, "magnetic_order": "none"}, "run_times": {"this_property": ["HSE06 single point with band energies, 7 runs (11 atoms): from 16 s (72 k-points, bands at 8 k-points) to 36 s (72 k-points, bands at 3 k-points) on 16 vCPUs, summing to 2.8 min.", "r²SCAN+SOC single point with band energies (11 atoms, 48 k-points, with a search for the band edges over many further k-points): 25 s on 16 vCPUs (Intel Xeon).", "HSE06+SOC single point with band energies, 3 runs (11 atoms, 16 k-points): from 96 s (bands at 1 k-point) to 6.0 min (bands at 13 k-points) on 16 vCPUs (Intel Xeon), summing to 13 min.", "r²SCAN single point, 2 runs (11 atoms): 9 s (45 k-points) and 16 s (135 k-points) on 4 vCPUs (Intel Xeon).", "r²SCAN single point with band energies (11 atoms, 80 k-points, bands at 98 k-points): 14 s on 16 vCPUs (Intel Xeon).", "r²SCAN single point with band energies (11 atoms, 80 k-points, bands at 13 k-points): 26 s on 4 vCPUs (Intel Xeon).", "Together these used 4.4 vCPU-hours."]}}